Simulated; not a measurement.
{"formula": "V6Cr5Co", "space_group": "Immm", "property": "magnetocrystalline anisotropy and orbital moments", "method": {"name": "r²SCAN with spin–orbit coupling, in the projected form, by second variation, summed by tetrahedra, without the spins' canting", "program": "dft", "known_error": "On 20 ferromagnetic metals in our tests, given their measured structures and orders, it had the measured easy direction for 16 and the anisotropy constant within a factor of two for 10, but another order can reverse its sign. r²SCAN has no unique form for spins that can tilt. On 60 random magnets with small cells, in the DFT code but with smearing, older PAW data and coarser k-meshes, the spin–orbit part in its multicollinear form, which we trust less, differed from the projected form's by a median of 21%, and had the other sign for 6."}, "notes": ["In the calculated order, spins are opposed in all of the Cr3–V1 pairs at 2.52 Å and in all of the Cr2–V1 pairs at 2.52 Å. An element's sites are numbered as they come in the structure. The real crystal's pattern can be another.", "The anisotropy is for 0 K, and includes the dipolar energy. We haven't tested the orbital moments against measurements.", "The remaining notes are on the crystal's structure and ground state.", "r²SCAN can give a metal moments that are too large, or that the real one lacks, and can choose the wrong order."], "structure": {"cell": {"a": 4.138, "b": 5.855, "c": 12.357}, "sites": [["V", "4g", 0, 0.2478, 0], ["V", "8l", 0, 0.251, 0.333], ["Cr", "2b", 0, 0.5, 0.5], ["Cr", "4i", 0, 0, 0.1665], ["Cr", "4j", 0.5, 0, 0.3352], ["Co", "2c", 0.5, 0.5, 0]], "relaxed_in": "r²SCAN", "starting_structure": "a calculated one from the Alexandria database"}, "values": {"anisotropy_constant_MJ_per_m3": 0.053, "anisotropy_energy_meV_per_magnetic_atom": 0.0041, "easy_axis": "b", "hard_axis": "a", "direction_is_clear_of_the_k_point_error": true, "spin_magnetisation_T": 0.17, "orbital_moments_μB": {"spins along b": {"V1": -0.016, "V2": -0.017, "Cr1": -0.004, "Cr2": -0.006, "Cr3": -0.003, "Co": 0.05}, "spins along c": {"V1": -0.02, "V2": -0.016, "Cr1": -0.002, "Cr2": -0.006, "Cr3": -0.004, "Co": 0.052}}}, "ground_state": {"method": "r²SCAN", "program": "dft", "energy_above_hull_meV_per_atom": null, "magnetic_order": "ferrimagnetic"}, "notes_on_the_results": {"notes": ["Spin–orbit coupling is added to the collinear state by second variation. In r²SCAN the spin moments within atomic spheres are V1 −0.99, V2 −1.00, Cr1 1.45, Cr2 1.51, Cr3 1.52, Co 1.17 μB. The magnetic atoms are taken to be those of V1, V2, Cr1, Cr2, Cr3 and Co.", "The easiest direction is b. Spins along c cost 0.0041 meV per magnetic atom more, and along a, the hardest, 0.0064. The barrier between the first two is K = 0.053 MJ/m³, to within about 0.022 from the k-points and how they are summed.", "In meV per magnetic atom, the energy along c less that along b is made of +0.0006 from spin–orbit coupling in second variation with smearing, +0.0034 from removing the smearing and +0.0001 from the dipolar fields between the atoms (without a sample's shape). Half the change in each element's spin–orbit energy is V −0.0002, Cr +0.0008, Co +0.0000. That splits what two elements cause together equally between them, and would add up to the first part if second order were exact. The shares leave out what removing the smearing adds, so they are at best a rough guide to which element causes the anisotropy.", "Orbital moments are means over a site's atoms, projected on orthogonalised (Löwdin) atomic orbitals, in second variation, and positive where parallel to the atom's spin.", "The anisotropy field 2|K|/M would be 0.80 T and the hardness 1.55, but no field, magnetic hardness or energy product is given as a value where μ₀M is under 0.2 T.", "The dipolar part is summed over the spin density of the run without spin–orbit coupling. It leaves out each atom's field on itself, taking an atom to be all the points that lie nearest to it.", "In its projected form, r²SCAN sees the spin density only along the direction that is being tested, so a tilt of the spins away from that direction has no exchange field. Symmetry lets the spins cant when they lie along some of these directions. The projected form leaves out the energy of that canting, which can exceed the whole anisotropy, and reverse its sign.", "The finest k-mesh has 1,944 points. The directions' energies are summed on it by tetrahedra, which have no smearing but converge more slowly with the k-mesh. The density, the spin and orbital moments and the elements' shares have a Gaussian smearing of 0.1 eV. The PAW data and the cutoff, of 561 eV, are the defaults of the DFT code.", "The remaining notes are on the crystal's structure and ground state.", "The energy above the hull isn't given."]}, "run_times": {"this_property": ["r²SCAN single point (12 atoms, 243 k-points, spin-polarised): 33 s on 4 vCPUs (Intel Xeon).", "NumPy and SciPy, dipolar sum over the spin density: 5 s on 4 vCPUs (Intel Xeon).", "r²SCAN single point with force-theorem magnetic anisotropy, continued from the converged state (12 atoms, 243 k-points, 1,944-point k-mesh for the non-self-consistent bands, spin-polarised): 7.5 min on 4 vCPUs (Intel Xeon).", "Together these used 32 vCPU-minutes."]}}